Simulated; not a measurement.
{"formula": "K4Na2Si6O15", "space_group": "C2/c", "property": "point defect", "of": {"defect": "Tb on Na's site"}, "method": {"name": "HSE06 supercell at one k-point, with the atoms held where r²SCAN left them after a search in PBEsol, and corrected for its size, with the 4f electrons of Tb held in the core, as many as Tb³⁺ has", "program": "VASP 6.6.1, with our DFT code for the band gap and the permittivities, and pydefect 0.10.1 for the correction", "known_error": "This sort of defect wasn't checked systematically, but donors' levels deeper than 0.1 eV were 0.3 eV from measured ones on average, and anion vacancies' 0.5 eV; any level at which the 4f shell of Tb gains or loses an electron is missing, and so is any charge that needs one."}, "notes": ["Charges from +2 to 0 were calculated, in a supercell of 108 atoms whose images lie 10.5 Å apart. There, at one mean-value k-point, away from Γ, VASP relaxed eleven defect structures with PBEsol, and then, with r²SCAN, the best at each charge that the defect held. A relaxation stops, often at its first step in the second functional, once it is predicted to gain under 4 meV more in the first or 8 meV in the second, and that gain is counted. One that runs out of steps may have up to 50 meV left. The size correction (after Kumagai and Oba) uses a static permittivity of 5.1 to 6.9 by axis.", "The 4f electrons of Tb are held in the core, so any band edge, level or trapping that they would bring is left out.", "Only the nearest neighbours are listed, so longer bonds may be left out.", "The remaining notes are on the crystal's structure and ground state.", "The gap in r²SCAN is typically 20 to 30% too narrow, by our tests."], "caution": "Some of these results are doubtful; see the notes after them.", "values": {"host_band_gap_eV": 5.99, "stable_charges": [2, 1, 0], "further_charges_may_be_stable": true, "transition_levels": [{"charges": "+2/+1", "above_valence_band_eV": 4.98, "below_conduction_band_eV": 1.0}, {"charges": "+1/0", "above_valence_band_eV": null, "below_conduction_band_eV": null}]}, "structure": {"cell": {"a": 19.759, "b": 7.329, "c": 12.685, "beta": 117.91}, "sites": [["K", "8f", 0.0634, 0.1257, 0.1686], ["K", "8f", 0.2479, 0.3167, 0.1634], ["Na", "8f", 0.0813, 0.4121, 0.5904], ["Si", "8f", 0.0665, 0.2463, 0.887], ["Si", "8f", 0.1507, 0.1076, 0.5007], ["Si", "8f", 0.1746, 0.4531, 0.3856], ["O", "4e", 0, 0.7249, 0.25], ["O", "8f", 0.0422, 0.3157, 0.9815], ["O", "8f", 0.0867, 0.0254, 0.8961], ["O", "8f", 0.1321, 0.3089, 0.435], ["O", "8f", 0.1441, 0.1144, 0.6194], ["O", "8f", 0.1457, 0.3434, 0.9021], ["O", "8f", 0.1596, 0.4164, 0.2545], ["O", "8f", 0.234, 0.04, 0.5144]], "relaxed_in": "r²SCAN", "starting_structure": "a measured one from the Crystallography Open Database"}, "ground_state": {"method": "r²SCAN", "program": "our DFT code", "energy_above_hull_meV_per_atom": 4, "magnetic_order": "none"}, "notes_on_the_results": {"notes": ["VASP then ran HSE06 on two of the defect's structures and on the perfect cell, with the atoms held. Those are the states that were stable in r²SCAN or might become so, and the hybrid hasn't tested any other charge. The valence-band top is the perfect cell's highest level, moved by r²SCAN's step from its k-point to the true top, and the gap of 6.0 eV is HSE06's by our DFT code.", "As the Fermi level rises through the gap, the defect's charge goes from +2 to +1, then 0. (+2/+1) lies 4.98 eV above the valence-band top and 1.00 eV below the conduction-band bottom. (+1/0) isn't settled: at a charge of 0, a further electron may well be held like the one before it, but this method can't show by how much. It isn't known whether the defect can turn negative.", "Counting from the valence-band top, the study from r²SCAN's energies, in the same gap, has (+2/+1) at 4.30 eV; (+1/0) not settled. That study's energy at a charge of +1 isn't plain r²SCAN's, whose self-interaction tends to spread a carrier. The trapped electron's energy is taken from its orbital, as calculated in the same structure without that carrier. Not all of that study's levels are settled.", "At a charge of +2, it has 5 O at 2.15 to 2.53 Å, where Na had 5 O at 2.28 to 2.70 Å. At a charge of +1, with one unpaired electron and 63% of the atoms' spin on one Tb, it has 4 O at 2.18 to 2.36 Å, where Na had 5 O at 2.28 to 2.70 Å (of which 1 O is now 2.96 Å away), and lies 0.3 Å off the site.", "With self-interaction taken out, the study in r²SCAN traps an electron 1.69 eV from the conduction-band bottom, at a charge of +1. Methods can differ by half an eV or more on such a carrier, even on one structure.", "HSE06 often makes so wide a gap too narrow, by a few tenths of an eV or, in the widest, by over 2 eV, so levels may lie further from one edge or both than is given, and one just inside the true gap may be missed."]}, "run_times": {"this_property": ["Our DFT code, r²SCAN single point (54 atoms, 16 k-points): 23 s on 4 vCPUs (AMD EPYC).", "Our DFT code, HSE06 single point with band energies (54 atoms, 12 k-points, bands at 2 k-points): 6.3 min on 32 vCPUs (Intel Xeon).", "Our DFT code, r²SCAN single point with band energies (54 atoms, 30 k-points, bands at 4 k-points): 27 s on 4 vCPUs (Intel Xeon 6975P-C).", "Our DFT code, r²SCAN DFPT Γ-point phonons, permittivity and Born charges with their ground state (54 atoms, 16 k-points, further k-points of its own for the field's response): 2.1 min on 16 vCPUs (AMD EPYC).", "pydefect, finite-size charge corrections, 17 runs: 2 to 10 s each on 4 vCPUs (AMD EPYC), summing to 65 s.", "Its runs, timed or not, include those on the perfect crystal, and the semilocal search for the defect's structures."]}}